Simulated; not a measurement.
{"formula": "InV2Cl6", "space_group": "P-31m", "property": "relaxed structure and formation energy", "method": {"name": "r²SCAN+U+rVV10 (U = 1 eV on V)", "program": "dft", "known_error": "On oxides and halides with a U in our tests, it missed measured formation enthalpies by 0.03 eV per atom and volumes by 2% on average. Its competing phases and elements may have used any of our builds. Put on one zero, their energies agreed within 0.13 meV per atom in nine of ten, but about one magnetic run in fifty ended in another state."}, "notes": ["A learned potential took the relaxation's first steps, and DFT finished it. No distortion of lower symmetry was looked for, except any that an order of spins or orbitals brings, so the crystal may be unstable against one.", "The hull is built from a list of measured and predicted phases of these elements, in the same method. Most of those were relaxed by a learned potential and then loosely by DFT, which in a few left the potential's cell as it was.", "The energies of the metals with a U, and of O₂, F₂ and Cl₂, each have a shift that is fitted to measured formation enthalpies.", "The states at the Fermi level are averaged over about 0.1 eV.", "The formation energy is relative to fcc In, V's fitted energy and Cl₂'s fitted energy.", "Our list of phases has no other structure of this formula, so none was compared.", "r²SCAN+U+rVV10 can choose the wrong magnetic order, or give one to a crystal that really has none."], "caution": "Some of these results are doubtful; see the notes after them.", "values": {"formation_energy_eV_per_atom": -1.415, "energy_above_hull_meV_per_atom": 81, "band_gap_eV": 0.0, "states_at_fermi_level_per_eV_per_atom": 0.04, "unenhanced_sommerfeld_coefficient_mJ_per_K2_per_mol_of_atoms": 0.1, "density_g_per_cm3": 3.38, "volume_Å3_per_atom": 23.42, "magnetic_order": "ferromagnetic", "kind_of_order_is_decided_in_this_method": true, "net_moment_μB_per_formula_unit": 5.03, "dimensions_of_bonding": 3, "is_polar": false, "nearest_neighbours_Å": {"V–Cl": 2.47, "In–Cl": 2.82}, "neighbours": {"In": "6 Cl at 2.82 Å [InCl₆ octahedron]", "V": "6 Cl at 2.47 Å [VCl₆ octahedron, angles 83 to 95°]", "Cl": "2 V at 2.47 Å (97° apart) and 1 In at 2.82 Å"}, "shortest_distances_of_other_pairs_Å": {"V–V": 3.68}, "lowest_mixture_of_other_formulas": [{"formula": "VCl2", "space_group": "P-3m1", "share_of_atoms": 0.667, "formation_energy_eV_per_atom": -1.623, "structure_is_from": "the Materials Project"}, {"formula": "InCl3", "space_group": "C2/m", "share_of_atoms": 0.185, "formation_energy_eV_per_atom": -1.377, "structure_is_by_analogy": true}, {"formula": "In7Cl9", "space_group": "Pa-3", "share_of_atoms": 0.148, "formation_energy_eV_per_atom": -1.074, "structure_is_from": "the Materials Project"}], "energy_above_that_mixture_meV_per_atom": 81}, "structure": {"cell": {"a": 6.381, "c": 5.977}, "sites": [["In", "1a", 0, 0, 0], ["V", "2d", "1/3", "2/3", 0.5], ["Cl", "6k", 0.3654, 0, 0.2658]], "relaxed_in": "r²SCAN+U+rVV10 (U = 1 eV on V)", "before_relaxation": {"source": "a calculated one from the Alexandria database", "space_group": "P-31m", "cell": {"a": 6.379, "c": 6.954}, "sites": [["In", "1a", 0, 0, 0], ["V", "2d", "1/3", "2/3", 0.5], ["Cl", "6k", 0.3747, 0, 0.3016]]}}, "notes_on_the_results": {"notes": ["Through its 6 Cl, In shares corners with 12 V. Through its 6 Cl, V shares edges with 3 V, and corners with 6 In.", "Occupations of the d shells' natural orbitals, out of 1 for each spin, with U = 1 eV on V: V, majority 0.99, 0.94 × 2, 0.17 × 2 and minority 0.14 × 2, 0.04 × 3.", "The electrons with a U may settle in several states, and this is the lowest that a search found in this cell.", "It has no gap, as the valence and conduction bands overlap, by at least 0.39 eV.", "The crystal comes out as a metal with its U, which suits insulators: a U favours moments, and an order of charges or orbitals that would open a gap can be missed."]}, "run_times": {"relaxation_and_ground_state": ["The learned potential PET-OMat, first guess at the structure, which DFT may not use (9 atoms): 11 s on 4 vCPUs (AMD EPYC).", "r²SCAN+U+rVV10 single point (9 atoms, 4×4×4 k-mesh, spin-polarised): 43 s on 4 vCPUs (Intel Xeon).", "r²SCAN+U+rVV10 search for the lowest filling of the orbitals, 2 runs (9 atoms, 12 k-points, spin-polarised, light settings): 23 s to 2.1 min each on 4 vCPUs (Intel Xeon).", "r²SCAN+U+rVV10 single point, 11 runs (9 atoms): from 12 s (36 k-points, spin-polarised, light settings) to 63 s (4×4×4 k-mesh, spin-polarised) on 4 vCPUs (Intel Xeon), summing to 6.1 min.", "r²SCAN+U+rVV10 single point, 13 runs (spin-polarised): from 9 s (18 atoms, 75 k-points, light settings) to 40 s (18 atoms, 64 k-points, light settings) on 16 vCPUs (Intel Xeon), summing to 4.0 min.", "r²SCAN+U+rVV10 relaxation, 4 runs (spin-polarised): from 16 s (9 atoms, 192 k-points, 2 steps) to 79 s (9 atoms, 192 k-points, 13 steps) on 16 vCPUs (Intel Xeon), summing to 3.1 min.", "r²SCAN+U+rVV10 single point with band energies, 3 runs (9 atoms, 448 k-points, spin-polarised): from 17 s (bands at 17 k-points) to 32 s (bands at 294 k-points) on 16 vCPUs (Intel Xeon), summing to 72 s.", "Together these used 2.8 vCPU-hours."]}}